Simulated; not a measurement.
{"formula": "SrRhSbO6", "space_group": "P312", "property": "refractive index and optical absorption", "method": {"name": "r²SCAN by independent particles, moved to HSE06's gap, without excitons, local fields, phonons or spin–orbit coupling", "program": "dft", "known_error": "In our test on PbTe, whose gap spin–orbit coupling nearly closes, this method falsely made it a solar cell of 28% efficiency."}, "notes": ["Spin–orbit coupling, which is left out, may change the gap and this spectrum.", "The onsets share the error of HSE06's gap. In our one test on a magnet of a 4d or 5d metal HSE06's gap was about 2 eV wider than the measured one, and in 44 magnetic insulators of 3d metals it missed by 0.7 eV on average.", "The remaining notes are on the crystal's structure and ground state.", "The ground state's two gaps alone don't show whether spin–orbit coupling has inverted the bands.", "The magnetic orders were compared without spin–orbit coupling, which is strong on Rh, and can change which is lowest.", "r²SCAN can choose the wrong magnetic order, or give one to a crystal that really has none."], "caution": "Some of these results are doubtful; see the notes after them.", "values": {"refractive_index_at_long_wavelengths": 2.64, "electronic_permittivity": 7.12, "refractive_index_at_589_nm": 1.34, "refractive_index_at_589_nm_by_polarisation": {"across c": 0.66, "along c": 2.7}, "birefringence_at_long_wavelengths": 0.769, "birefringence_at_589_nm": 2.035, "abbe_number": null, "onset_of_direct_absorption_at_1_per_μm_eV": 1.47, "onset_above_band_gap_eV": 0.08, "onset_of_direct_absorption_at_10_per_μm_eV": 1.48, "direct_absorption_at_589_nm_per_μm": 22, "efficiency_of_an_ideal_solar_cell_0.5_μm_thick_by_direct_absorption_percent": 30.0}, "structure": {"cell": {"a": 5.234, "c": 5.391}, "sites": [["Sr", "1a", 0, 0, 0], ["Rh", "1d", "1/3", "2/3", 0.5], ["Sb", "1f", "2/3", "1/3", 0.5], ["O", "6l", 0.0049, 0.3805, 0.2962]], "relaxed_in": "r²SCAN", "starting_structure": "a calculated one from the Alexandria database"}, "ground_state": {"method": "r²SCAN", "program": "dft", "energy_above_hull_meV_per_atom": 82, "magnetic_order": "antiferromagnetic"}, "notes_on_the_results": {"notes": ["Spin–orbit coupling takes much of r²SCAN's gap, so this spectrum, which lacks it, may be far from the real one.", "Every transition is moved up by 1.29 eV, which makes the least direct gap 1.47 eV, as in HSE06. The band gap in HSE06 is 1.40 eV, and without phonons nothing is absorbed between the two.", "The transition across r²SCAN's least direct gap is weak: its Kane energy 2|p|²/m is 0.07 eV, as a mean over polarisations (0.10 across c and 0.00 along c). No transition at that point up to 3.0 eV higher has a mean Kane energy of 1 eV. But absorption is strong just above that gap, so the transition across the least direct gap doesn't describe the edge.", "Some polarisation reaches 1 per μm at 1.47 eV, and at 2.08 eV all of them do, a spread of 0.61 eV. By axis, it is first reached at 1.47 eV across c and 2.08 eV along c.", "Up to 8 eV, the mean ε₂, smoothed, has 6 peaks, of which the lowest in energy and the most prominent are 15 at 1.6 eV, 4.0 at 3.0 eV, 6.1 at 6.4 eV and 5.5 at 7.3 eV.", "Light of 589 nm lies above the direct gap, so the index there is the real part of a complex one, which we haven't tested and which can change fast with the wavelength. The mean index rises by 0.4114 from 656 to 486 nm, for an Abbe number of 0.8, which doesn't count, since the crystal absorbs at or near those wavelengths.", "The mean indices, the absorption, its onsets and the efficiency are from n and k averaged over the three principal polarisations, whose permittivities are the eigenvalues of the complex tensor. The electronic permittivity is the mean of those eigenvalues in the static limit, and so needn't be the mean index squared. At 589 nm the three polarisations have indices of 0.66, 0.66 and 2.70, and coefficients 4πk/λ of 31, 31 and 4.7 per μm. Where the polarisations differ much, a real film or powder can be far from their mean, depending on its grains' size and orientation. Strong transitions at lower photon energies push at least one polarisation's ε₁ near or below zero there. Local fields and those transitions' lifetimes would move and weaken that resonance, so the values at this wavelength are only rough.", "Sunlight (AM1.5G) offers 33.0 mA/cm² above the band gap of 1.40 eV, of which a film 500 nm thick on a mirror, with no reflection at its front, absorbs 29.7 by direct transitions. With only the radiative loss of a perfect absorber with that gap, a film's efficiency would be 30.0%. That is as uncertain as the absorption near the edge.", "The shift exceeds the gap that it corrects, so the strength of the absorption near the edge is uncertain. Where that absorption is strong, the index is uncertain too, even at long wavelengths. In a magnet one shift for all transitions is crude, and those within an ion's own shell, which colour many such crystals, are missing. If p, d or f levels of Sb form a band edge, spin–orbit coupling mixes them, which can brighten a weak or forbidden transition, though not one that parity forbids, and can shrink the spread between polarisations.", "HSE06 can hold up moments and open a false gap in a compound of a 4d or 5d metal that is really a metal, as many ruthenates and molybdates are.", "The remaining notes are on the crystal's structure and ground state.", "Without a U, the gap in r²SCAN of a compound with moments on an open d shell can be several times too narrow."]}, "run_times": {"this_property": ["HSE06 single point with band energies (18 atoms, 32 k-points, bands at 3 k-points, spin-polarised): 85 s on 16 vCPUs (AMD EPYC).", "r²SCAN single point with independent-particle optics, 2 runs (18 atoms, 500 k-points, spin-polarised): 32 s (1 k-point for the optics, 42 empty bands) and 12 min (75 empty bands) on 16 vCPUs (AMD EPYC).", "Together these used 3.6 vCPU-hours."]}}